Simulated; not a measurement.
{"material": "Hf0.5Zr0.5O2 with Sr on 3.12% of the cation sites and compensating vacancies on 1.56% of the O sites, as a (001) film at -1% biaxial strain", "series": ["Hf0.5Zr0.5O2 with 1 Sr on cation sites and 1 anion vacancy, in a cell of 32 formula units, as a (001) film: the strain changes", "Fluorite oxides with 1 Sr on cation sites and 1 anion vacancy, in a cell of 32 formula units, as a (001) film at -1% strain: the host changes", "Hf0.5Zr0.5O2 with 1 X on cation sites and 1 anion vacancy, in a cell of 32 formula units, as a (001) film at -1% strain: the element X changes"], "method": "Plane-wave PAW DFT in our DFT code, with static nuclei, in a neutral periodic cell of 32 formula units, Zr16Hf15SrO63. Structures were searched with the learned potential PET-MAD, which also proposed the steps, and relaxed on r²SCAN+rVV10's forces at the k-point (¼, ¼, ¼). Values in r²SCAN, PBEsol and LDA are each relaxed again in that functional, on its own lattice, and HSE06's are single points on the r²SCAN+rVV10 structures. Energies, gaps and charges are taken on four k-points that include Γ, after a search for lower electronic states, which also tries spin in the main method, and in the others if the gap is narrow. A gap is between the last filled and the first empty level there, a defect's included. The smooth cutoff is centred at 570 eV, or 510 eV in HSE06. The film is a bulk cell with no surfaces, whose plane is held at this strain from the same composition's stress-free polar phase (positive is tensile). It can stretch and shear out of that plane. The polar phase's long axis is a, its polar and spacer layers alternate along b, and its polar axis is c. Space groups are those of the pure oxides. The starting state was tested for a plateau by relaxing its atoms further, towards 0.001 eV/Å, and then its cell if they moved, and any fall of over 0.5 meV per formula unit was kept. The reversed states and any minimum on a route weren't tested so. The cations are in one fixed quasi-random arrangement. Coordinations are Hoppe's effective ones, with their weighted bond lengths. The dopants' and vacancies' sites aren't searched again in the reversed state, so it can differ in energy. Uniform reversal is a climbing elastic band on which the rows of anions along c are held in step, as is the ions' net shift along a and b. The atoms are otherwise free. A barrier is its top over the starting state. That top wasn't tested for a second unstable direction, so a lower way may lie beside it. The polarisation is half the charge that a reversal moves along c, by Berry phases. Those phases, and the images' and the reversed state's energies, are at (¼, ¼, ¼). The steepest slope is the field along c at which the band's own path would run downhill throughout. Nothing is relaxed in a field, so it only estimates the intrinsic coercive field. Real films switch by nuclei and moving walls, at lower fields. The free path holds no atoms, and its barrier depends on the cell's size. It was searched with PET-MAD, on which its way between the saddles rests. The other methods have only the saddle that is highest in the main one.", "known_errors": ["The checks against measurements give mean differences, for r²SCAN+rVV10 unless another method is named. Our marks were set beforehand. A value's is in brackets, and changes between compositions or stresses have to be within 50% of their size, with 80% going the right way.", "The polarisation by the tetragonal route, against spontaneous ones inferred from Y-doped HfO2 films: 12% off on 3 values (mark 20%). This met our marks.", "That polarisation, against √3 times the remanent one of (111) HfO2 films with Ce, Y or Zr: 2.1 times as large on 5 values (mark 20%); the changes are 46% off; 2 of 2 go the right way. This missed our marks. A remanent value counts only the part of a film that is polar and switches.", "The steepest slope of a uniform reversal's energy against its polarisation, on the route where it's least, against the coercive fields along c of (111) HfO2 films with Ce, Y or Zr: 7.7 times as large on 5 values (mark 50%). This missed our marks. Films switch by nuclei and moving walls.", "Barriers have no measured values. Other dopants weren't checked, nor the effects of vacancies or strain.", "VASP's r²SCAN+rVV10 differs by 4% on 22 barriers (of 74 meV per formula unit on average).", "In undoped crystals, on 24 barriers (of 106 meV per formula unit on average), the differences from the RPA are 5% for r²SCAN+rVV10, 7% for r²SCAN, 5% for PBEsol, 9% for LDA and 12% for HSE06.", "The free path is searched twice, the second time harder, and the lower sound one is kept. ", "Our DFT code warns that the Berry phases' mesh is coarse, but 2×2×4 k-points changed 15 polarisations by 0.3% at most.", "Another quasi-random arrangement of the dopants changed 48 uniform barriers by 11% on average, and 37 meV per formula unit at most."], "starting_state": {"r²SCAN+rVV10": {"a_b_c_A": [5.209, 4.996, 5.12], "angles_deg": [89.9, 90.2, 90.0], "volume_per_cation_site_A3": 33.31, "by_element": {"Sr": {"coordination": 6.3, "bond_A": 2.432, "bader_charge_e": 1.59}, "Hf": {"coordination": 6.7, "bond_A": 2.121, "bader_charge_e": 2.72}, "Zr": {"coordination": 6.6, "bond_A": 2.136, "bader_charge_e": 2.68}, "O": {"coordination": 3.4, "bond_A": 2.129, "bader_charge_e": -1.35}}, "mean_anion_shifts_from_fluorite_A": {"tetragonal_along_a": 0.341, "polar_along_c": 0.289, "antipolar_along_c": 0.286}, "mean_stress_in_the_plane_GPa": -4.6}, "gap_eV": {"r²SCAN+rVV10": 4.11, "HSE06": 5.22}}, "uniform_reversal": {"by the tetragonal structure": {"motion": "The threefold oxygens go back through their fluorite sites, and the same layers end polar.", "barrier_meV_per_formula_unit": {"r²SCAN+rVV10": 57.4, "r²SCAN": 63.3, "PBEsol": 53.1, "LDA": 48.7, "HSE06": 52.6}, "polarisation_uC_per_cm2": {"r²SCAN+rVV10": 51.4, "r²SCAN": 49.9, "PBEsol": 51.9, "LDA": 52.8}, "steepest_slope_as_a_field_there_and_back_MV_per_cm": {"r²SCAN+rVV10": [11.0, 7.1], "r²SCAN": [12.9, 10.2], "PBEsol": [10.3, 6.9], "LDA": [9.8, 6.1]}, "reversed_state's_energy_meV_per_formula_unit": {"r²SCAN+rVV10": 33.0, "r²SCAN": 31.1, "PBEsol": 29.1, "LDA": 30.0}, "r²SCAN+rVV10": {"tetragonal_minimum": "yes", "anions'_mean_travel_against_the_cations_A": 0.541, "effective_charge_of_an_anion_over_that_travel_e": -2.01, "images": {"charge_switched_uC_per_cm2": [0.0, 6.4, 13.3, 22.1, 33.7, 40.0, 48.6, 60.7, 69.8, 76.9, 87.9, 95.9, 102.7], "energy_meV_per_formula_unit": [0.0, 6.6, 21.7, 38.3, 46.0, 44.4, 41.5, 46.7, 54.4, 57.1, 49.7, 38.3, 33.0], "largest_force_left_eV_per_A": 0.03}}, "top": {"r²SCAN+rVV10": {"a_b_c_A": [5.209, 4.996, 5.126], "angles_deg": [90.9, 90.2, 90.0], "volume_per_cation_site_A3": 33.34, "by_element": {"Sr": {"coordination": 6.7, "bond_A": 2.402, "bader_charge_e": 1.58}, "Hf": {"coordination": 6.3, "bond_A": 2.114, "bader_charge_e": 2.73}, "Zr": {"coordination": 6.5, "bond_A": 2.135, "bader_charge_e": 2.69}, "O": {"coordination": 3.3, "bond_A": 2.129, "bader_charge_e": -1.36}}, "mean_anion_shifts_from_fluorite_A": {"tetragonal_along_a": 0.283, "polar_along_c": -0.11, "antipolar_along_c": -0.089}, "mean_stress_in_the_plane_GPa": -5.1}, "gap_eV": {"r²SCAN+rVV10": 4.31, "HSE06": 5.45}}}, "with the layers changing roles": {"motion": "The spacer layers turn polar as the polar ones turn into spacers. Halfway is the Pbcn structure, or the tetragonal one where the antipolar shift vanishes.", "barrier_meV_per_formula_unit": {"r²SCAN+rVV10": 63.0, "r²SCAN": 61.2, "PBEsol": 58.8, "LDA": 56.4, "HSE06": 58.1}, "polarisation_uC_per_cm2": {"r²SCAN+rVV10": 52.3, "r²SCAN": 50.5, "PBEsol": 52.6, "LDA": 54.3}, "steepest_slope_as_a_field_there_and_back_MV_per_cm": {"r²SCAN+rVV10": [11.7, 10.4], "r²SCAN": [11.5, 10.2], "PBEsol": [11.1, 9.8], "LDA": [10.4, 9.3]}, "reversed_state's_energy_meV_per_formula_unit": {"r²SCAN+rVV10": 24.4, "r²SCAN": 22.6, "PBEsol": 23.1, "LDA": 25.1}, "antipolar_shift_near_halfway_A": {"r²SCAN+rVV10": 0.02, "r²SCAN": 0.03, "PBEsol": 0.02, "LDA": 0.02}, "r²SCAN+rVV10": {"anions'_mean_travel_against_the_cations_A": 0.551, "effective_charge_of_an_anion_over_that_travel_e": -2.0, "images": {"charge_switched_uC_per_cm2": [0.0, 9.6, 21.1, 37.3, 43.2, 48.6, 51.6, 58.0, 66.6, 75.7, 86.2, 95.4, 104.5], "energy_meV_per_formula_unit": [0.0, 13.1, 39.4, 52.8, 51.6, 50.0, 49.8, 51.7, 58.4, 62.8, 54.6, 35.9, 24.4], "largest_force_left_eV_per_A": 0.03}}, "top": {"r²SCAN+rVV10": {"a_b_c_A": [5.209, 4.996, 5.127], "angles_deg": [90.3, 89.4, 90.0], "volume_per_cation_site_A3": 33.35, "by_element": {"Sr": {"coordination": 6.8, "bond_A": 2.412, "bader_charge_e": 1.59}, "Hf": {"coordination": 6.4, "bond_A": 2.115, "bader_charge_e": 2.73}, "Zr": {"coordination": 6.4, "bond_A": 2.131, "bader_charge_e": 2.69}, "O": {"coordination": 3.2, "bond_A": 2.126, "bader_charge_e": -1.36}}, "mean_anion_shifts_from_fluorite_A": {"tetragonal_along_a": 0.284, "polar_along_c": -0.102, "antipolar_along_c": 0.106}, "mean_stress_in_the_plane_GPa": -5.3}, "gap_eV": {"r²SCAN+rVV10": 4.28, "HSE06": 5.4}}}, "across the cation planes": {"motion": "The threefold oxygens go on through a plane of cations, by the Pbcm structure. That moves charge the opposite way to the other two routes.", "barrier_meV_per_formula_unit": {"r²SCAN+rVV10": 143.4, "r²SCAN": 153.8, "PBEsol": 143.6, "LDA": 140.9, "HSE06": 168.4}, "polarisation_uC_per_cm2": {"r²SCAN+rVV10": 64.3, "r²SCAN": 65.4, "PBEsol": 64.5, "LDA": 64.8}, "steepest_slope_as_a_field_there_and_back_MV_per_cm": {"r²SCAN+rVV10": [17.8, 18.4], "r²SCAN": [18.1, 18.9], "PBEsol": [18.3, 19.0], "LDA": [18.9, 20.8]}, "reversed_state's_energy_meV_per_formula_unit": {"r²SCAN+rVV10": 0.7, "r²SCAN": 0.8, "PBEsol": 0.6, "LDA": 0.5}, "r²SCAN+rVV10": {"anions'_mean_travel_against_the_cations_A": 0.681, "effective_charge_of_an_anion_over_that_travel_e": -2.0, "images": {"charge_switched_uC_per_cm2": [0.0, 7.3, 16.9, 28.9, 45.4, 64.1, 84.2, 100.2, 112.6, 121.5, 128.6], "energy_meV_per_formula_unit": [0.0, 8.1, 34.6, 78.5, 126.7, 143.2, 126.8, 82.8, 36.0, 8.5, 0.7], "largest_force_left_eV_per_A": 0.05}}, "top": {"r²SCAN+rVV10": {"a_b_c_A": [5.209, 4.996, 5.047], "angles_deg": [89.4, 89.9, 90.0], "volume_per_cation_site_A3": 32.83, "by_element": {"Sr": {"coordination": 6.1, "bond_A": 2.45, "bader_charge_e": 1.59}, "Hf": {"coordination": 6.2, "bond_A": 2.113, "bader_charge_e": 2.71}, "Zr": {"coordination": 6.1, "bond_A": 2.122, "bader_charge_e": 2.67}, "O": {"coordination": 3.1, "bond_A": 2.11, "bader_charge_e": -1.35}}, "mean_anion_shifts_from_fluorite_A": {"tetragonal_along_a": 0.365, "polar_along_c": 0.62, "antipolar_along_c": 0.619}, "mean_stress_in_the_plane_GPa": -2.6}, "gap_eV": {"r²SCAN+rVV10": 3.9, "HSE06": 4.99}}}}, "easiest_uniform_route": {"r²SCAN+rVV10": "by the tetragonal structure", "r²SCAN": "with the layers changing roles", "PBEsol": "by the tetragonal structure", "LDA": "by the tetragonal structure", "HSE06": "by the tetragonal structure"}, "lowest_free_path_found": {"search": "PET-MAD relaxed 14 paths, towards 3 reversed states. The one that was kept, by its r²SCAN+rVV10 top, began as the route across the cation planes, taken by single rows of oxygen. It has 7 high summits in PET-MAD, of which r²SCAN+rVV10 refined 1.", "barrier_meV_per_formula_unit": {"r²SCAN+rVV10": 32.8, "r²SCAN": 31.9, "PBEsol": 29.3, "LDA": 33.2, "HSE06": 33.7}, "PET-MAD": {"deepest_well_on_the_way_under_both_polar_states_meV_per_formula_unit": 29}, "r²SCAN+rVV10": {"barrier_eV_per_cell": 1.05, "barrier_over_the_lowest_uniform_one": 0.57, "rows_of_oxygen_at_the_top": {"under a fifth of the way": 4, "on their way": 4, "over four fifths of the way": 0}}, "top": {"r²SCAN+rVV10": {"a_b_c_A": [5.209, 4.996, 5.149], "angles_deg": [87.5, 90.1, 90.0], "volume_per_cation_site_A3": 33.46, "by_element": {"Sr": {"coordination": 6.2, "bond_A": 2.435, "bader_charge_e": 1.59}, "Hf": {"coordination": 6.5, "bond_A": 2.116, "bader_charge_e": 2.72}, "Zr": {"coordination": 6.6, "bond_A": 2.134, "bader_charge_e": 2.68}, "O": {"coordination": 3.3, "bond_A": 2.124, "bader_charge_e": -1.35}}, "mean_anion_shifts_from_fluorite_A": {"tetragonal_along_a": 0.33, "polar_along_c": 0.422, "antipolar_along_c": 0.427}, "mean_stress_in_the_plane_GPa": -3.8}, "gap_eV": {"r²SCAN+rVV10": 4.2, "HSE06": 5.31}}}, "changes": {"from": "Hf0.5Zr0.5O2 with Sr on 3.12% of the cation sites and compensating vacancies on 1.56% of the O sites, as a (001) film at 0% biaxial strain", "the barrier to uniform reversal by the tetragonal structure, in meV per formula unit": {"r²SCAN+rVV10": -1.2, "r²SCAN": 5.8, "PBEsol": -1.9, "LDA": -3.6, "HSE06": -1.8, "methods_agree_on_the_sign": "no"}, "the barrier to uniform reversal with the layers changing roles, in meV per formula unit": {"r²SCAN+rVV10": 3.7, "PBEsol": 2.8, "LDA": 0.3, "HSE06": 3.6, "methods_agree_on_the_sign": "too close to tell among these, but there is no value in r²SCAN", "note": "The other case's record lists a doubt on this."}, "the barrier to uniform reversal across the cation planes, in meV per formula unit": {"r²SCAN+rVV10": -4.6, "r²SCAN": -6.0, "PBEsol": -6.2, "LDA": -6.2, "HSE06": -8.0, "methods_agree_on_the_sign": "yes"}, "the barrier on the lowest free path found, in meV per formula unit": {"r²SCAN+rVV10": -3.1, "r²SCAN": -3.6, "PBEsol": -2.7, "LDA": -1.9, "HSE06": -3.4, "methods_agree_on_the_sign": "too close to tell"}, "the polarisation that reverses by the tetragonal structure, in μC/cm²": {"r²SCAN+rVV10": 2.9, "r²SCAN": 3.1, "PBEsol": 2.7, "LDA": 1.9, "methods_agree_on_the_sign": "yes"}, "the polarisation that reverses across the cation planes, in μC/cm²": {"r²SCAN+rVV10": -0.8, "r²SCAN": -1.0, "PBEsol": -0.6, "LDA": -0.2, "methods_agree_on_the_sign": "too close to tell"}}, "r²SCAN+rVV10_structure_at_the_top_by_the_tetragonal_structure": {"cell_A": [[10.418, 0.0, 0.0], [0.0, 9.991, 0.0], [-0.039, -0.166, 10.251]], "fractional_positions": {"Sr": "0.9904 0.9953 0.0150", "Hf": "0.9980 0.0065 0.5277; 0.0091 0.2499 0.7743; 0.9938 0.4954 0.5163; 0.0055 0.7510 0.2794; 0.2418 0.2489 0.5254; 0.2451 0.7521 0.5257; 0.5041 0.2465 0.2781; 0.5107 0.2556 0.7770; 0.4905 0.5100 0.0324; 0.4928 0.5057 0.5258; 0.5096 0.7455 0.2840; 0.7442 0.0172 0.7650; 0.7374 0.2422 0.0279; 0.7439 0.2506 0.5205; 0.7384 0.7429 0.0378", "Zr": "0.0060 0.2393 0.2698; 0.9928 0.5076 0.0271; 0.0205 0.7350 0.7616; 0.2514 0.0002 0.2707; 0.2611 0.0113 0.7787; 0.2396 0.2479 0.0258; 0.2544 0.5057 0.2785; 0.2646 0.5078 0.7816; 0.2382 0.7471 0.0310; 0.4927 0.0082 0.0299; 0.4899 0.0067 0.5260; 0.5158 0.7499 0.7773; 0.7520 0.0031 0.2755; 0.7559 0.5006 0.2751; 0.7613 0.5074 0.7754; 0.7548 0.7541 0.5299", "O": "0.1451 0.1229 0.1507; 0.1016 0.1159 0.3959; 0.1476 0.1121 0.6390; 0.1178 0.1279 0.8830; 0.0804 0.3584 0.1242; 0.1581 0.3651 0.3810; 0.0852 0.3554 0.6228; 0.1668 0.3668 0.8762; 0.1409 0.6108 0.1482; 0.1037 0.6202 0.4004; 0.1510 0.6172 0.6496; 0.1134 0.6178 0.8996; 0.1059 0.8555 0.1493; 0.1596 0.8657 0.3863; 0.0942 0.8581 0.6234; 0.1542 0.8642 0.8758; 0.3908 0.1412 0.1496; 0.3525 0.1347 0.3989; 0.3948 0.1413 0.6503; 0.3617 0.1416 0.9007; 0.3339 0.4000 0.1241; 0.4099 0.3910 0.3791; 0.3373 0.3952 0.6263; 0.4195 0.3997 0.8778; 0.3911 0.6440 0.1498; 0.3560 0.6362 0.3978; 0.4031 0.6413 0.6466; 0.3629 0.6436 0.8988; 0.3405 0.8992 0.1185; 0.4083 0.8891 0.3786; 0.3437 0.8928 0.6282; 0.4221 0.8983 0.8727; 0.6366 0.1135 0.1479; 0.6019 0.1179 0.3966; 0.6414 0.1321 0.6440; 0.6038 0.1214 0.8954; 0.5824 0.3586 0.1283; 0.6583 0.3606 0.3791; 0.5904 0.3750 0.6343; 0.6705 0.3624 0.8770; 0.6372 0.6138 0.1547; 0.6063 0.6171 0.4035; 0.6536 0.6314 0.6536; 0.6113 0.6216 0.9052; 0.5882 0.8605 0.1367; 0.6572 0.8637 0.3910; 0.6023 0.8826 0.6447; 0.6910 0.8745 0.8945; 0.8732 0.1445 0.1574; 0.8536 0.1241 0.4055; 0.8934 0.1326 0.6473; 0.8517 0.1405 0.8880; 0.8294 0.4000 0.1112; 0.9064 0.3823 0.3725; 0.8369 0.3917 0.6213; 0.9214 0.4074 0.8636; 0.8922 0.6317 0.1557; 0.8530 0.6259 0.4040; 0.9031 0.6249 0.6454; 0.8663 0.6629 0.8995; 0.8408 0.8746 0.1479; 0.9047 0.8768 0.4000; 0.8571 0.8790 0.6660"}}, "run_times": ["tighter r²SCAN+rVV10 relaxations of the phases in our DFT code, 6 runs (95 atoms): 60 to 92 s each on 8 vCPUs (AMD EPYC 9755, Intel Xeon).", "one route's r²SCAN+rVV10 relaxations and elastic bands in our DFT code, with starts and steps from PET-MAD, 3 runs (95 atoms): 892 to 1,009 s each on 8 vCPUs (AMD EPYC 9755).", "a search for paths with PET-MAD, and its r²SCAN+rVV10 saddles in our DFT code, 2 runs (95 atoms): 1,070 to 1,848 s each on 16 vCPUs (AMD EPYC 9755).", "r²SCAN+rVV10 single points in our DFT code, with a search for lower electronic states and Bader charges (95 atoms): 2,097 s on 8 vCPUs (AMD EPYC 9755).", "the phases, bands and saddle relaxed again in r²SCAN, in our DFT code, with steps from PET-MAD (95 atoms): 2,284 s on 8 vCPUs (AMD EPYC 9755).", "tighter r²SCAN relaxations of the phases in our DFT code (95 atoms): 282 s on 8 vCPUs (AMD EPYC 9755).", "r²SCAN single points in our DFT code, with a search for lower electronic states (95 atoms): 798 s on 8 vCPUs (AMD EPYC 9755).", "the phases, bands and saddle relaxed again in PBEsol, in our DFT code, with steps from PET-MAD (95 atoms): 1,222 s on 8 vCPUs (AMD EPYC 9755).", "tighter PBEsol relaxations of the phases in our DFT code (95 atoms): 249 s on 8 vCPUs (AMD EPYC 9755).", "PBEsol single points in our DFT code, with a search for lower electronic states (95 atoms): 240 s on 8 vCPUs (AMD EPYC 9755).", "the phases, bands and saddle relaxed again in LDA, in our DFT code, with steps from PET-MAD (95 atoms): 1,989 s on 8 vCPUs (AMD EPYC 9755).", "tighter LDA relaxations of the phases in our DFT code (95 atoms): 154 s on 8 vCPUs (AMD EPYC 9755).", "LDA single points in our DFT code, with a search for lower electronic states (95 atoms): 181 s on 8 vCPUs (AMD EPYC 9755).", "HSE06 single points in our DFT code, with a search for lower electronic states (95 atoms): 72 s on one H100.", "r²SCAN+rVV10 single points in our DFT code, with a search for lower electronic states and Berry phases (95 atoms): 2,221 s on 8 vCPUs (AMD EPYC 9755).", "r²SCAN single points in our DFT code, with a search for lower electronic states and Berry phases (95 atoms): 2,730 s on 8 vCPUs (AMD EPYC 9755).", "PBEsol single points in our DFT code, with a search for lower electronic states and Berry phases (95 atoms): 668 s on 8 vCPUs (AMD EPYC 9755).", "LDA single points in our DFT code, with a search for lower electronic states and Berry phases (95 atoms): 469 s on 8 vCPUs (AMD EPYC 9755)."]}